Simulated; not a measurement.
{"formula": "Li8Sb2Se", "space_group": "Immm", "property": "effective masses", "method": {"name": "r²SCAN without spin–orbit coupling or phonons, as the bare bands' conductivity masses, averaged over each edge's carriers at 300 K", "program": "The DFT code and BoltzTraP2 26.3.1", "known_error": "In our tests against HSE06 with spin–orbit coupling, r²SCAN's mean masses were 8% off for the electrons of 12 semiconductors and 13% off for the holes of nine, which were mostly too light."}, "notes": ["A carrier's mass is the harmonic mean over directions.", "The distance to the next band is the least at one k-point, among the states within 0.1 eV of the edge.", "Spin–orbit coupling on its heavy atoms can change the masses markedly.", "Values are capped at 50 mₑ. A heavier mass is only rough, and the interpolation's noise can make it far too light.", "Coordinates of k are in the reciprocal axes of the conventional cell.", "The remaining notes are on the crystal's structure and ground state.", "With spin–orbit coupling a gap in r²SCAN is usually too narrow, so it needn't be nearer the real one than the gap without."], "caution": "Some of these results are doubtful; see the notes after them.", "values": {"electron_mass_mₑ": 0.44, "electron_masses_by_direction_mₑ": {"along c": 0.31, "along a": 0.41, "along b": 0.9}, "electron_density_of_states_mass_mₑ": 0.47, "effective_density_of_conduction_states_at_300_K_per_cm3": 8.1e+18, "conduction_bottom_at": "zone-boundary point k = (0, 0, 1)", "distance_to_the_next_conduction_band_eV": 1.73, "hole_mass_mₑ": 0.49, "hole_masses_by_direction_mₑ": {"along a": 0.21, "along b": 0.8, "along c": "over 50"}, "hole_density_of_states_mass_mₑ": 1.6, "effective_density_of_valence_states_at_300_K_per_cm3": 5.1e+19, "valence_top_at": "zone-boundary point k = (0, 0, 1)", "distance_to_the_next_valence_band_eV": 0.16}, "structure": {"cell": {"a": 4.636, "b": 6.142, "c": 14.067}, "sites": [["Li", "4g", 0, 0.2561, 0], ["Li", "4i", 0, 0, 0.2011], ["Li", "8l", 0, 0.2477, 0.3569], ["Sb", "4j", 0.5, 0, 0.3265], ["Se", "2b", 0, 0.5, 0.5]], "relaxed_in": "r²SCAN", "starting_structure": "a calculated one from the Alexandria database"}, "ground_state": {"method": "r²SCAN", "program": "dft", "energy_above_hull_meV_per_atom": 37, "magnetic_order": "none"}, "notes_on_the_results": {"notes": ["Holes, whose edge lies at the zone-boundary point k = (0, 0, 1): 0.21 mₑ along a, 0.80 along b and 54 along c, with a harmonic mean of 0.49. Their density-of-states mass, with all bands and valleys, is 1.61 mₑ. At the edge's own wavevector, the next band lies 0.75 eV lower. Among the states within 0.1 eV of the edge, that vertical distance falls to about 0.16 eV.", "With spin–orbit coupling the valence top is at Γ, so the holes' masses may differ from these.", "The remaining notes are on the crystal's structure and ground state.", "Without spin–orbit coupling, a narrow gap in r²SCAN of a compound of Sb, Te, Hg or Tl can be too wide as well as too narrow."]}, "run_times": {"this_property": ["r²SCAN single point with band energies, 2 runs (11 atoms, 48 k-points): 6 s (bands at 1 k-point) and 10 s (bands at 50 k-points) on 4 vCPUs (Intel Xeon).", "r²SCAN single point with band energies, 5 runs (11 atoms, 48 k-points): from 5 s (bands at 251 k-points) to 12 s (bands at 206 k-points) on 16 vCPUs, summing to 38 s.", "BoltzTraP2, band interpolation and Boltzmann transport (11 atoms, 4 bands, 739 irreducible k-points): 18 s on 4 vCPUs (AMD EPYC).", "Together these used 12 vCPU-minutes."]}}